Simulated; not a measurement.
{"material": "amorphous Al₆₃Hf₂₀Mg₁₁Si₆ oxynitride with 8% N", "family": "amorphous high-κ oxides", "design": {"base": "Al", "second": "Si", "second_percent": 6, "third": "Mg", "third_percent": 11, "fourth": "Hf", "fourth_percent": 20, "nitrogen": 8}, "nominal_atomic_percent": {"Al": 25.06, "Hf": 7.95, "Mg": 4.37, "N": 4.82, "O": 55.41, "Si": 2.39}, "method": "One cell of this glass, which learned potentials quenched from the melt and DFT then relaxed. One cell's values scatter about the glass's. Springs kept the hot anions from pairing. So fast a quench leaves more disorder than a real glass has, and the composition may really crystallise or unmix. VASP then calculated the cells in r²SCAN+rVV10 at one k-point, without spin. A cell counts as relaxed if no force is over 0.15 eV/Å. A learned potential proposes how the ions follow a strain or a field, and directions in which it slides are pinned. That can leave one cell's modulus a fifth too high. The moduli are Voigt's averages, an upper bound. Neighbours are counted within 1.32 times the cation's usual distance to its three nearest anions, and their means are over the cations. The mean bond length averages each kind of bond's median. The formation energy is from the elements' crystals and molecules, whose runs had their own cutoff and k-meshes, with no correction. The electrons' responses are plain r²SCAN's. The spectrum is of independent electrons on a finer mesh, with the empty bands raised by HSE06's shift. Tauc's line is fitted where α is 30,000 to 200,000 per cm, and no gap is given where it ends well below the cells' lowest transitions. The index is at 633 nm, from ε∞ in a finite field, with that spectrum's dispersion.", "check_against_measurements": {"summary": "Against measurements on dense films and bulk glasses of oxides and oxynitrides, this method's mean error, and its root-mean-square error in a change, were: density 1% low and 5% (45 cases); Young's modulus 18% low and 21% (29 cases); index 1% high and 3% (34 cases); dielectric constant κ 3% low and 37% (76 cases); Tauc gap 13% low and 23% (31 cases, and 1 with no value). Over amorphous materials of all sorts, they were 1% high and 2% for 50 bond lengths, and 1% high and 13% for 53 coordination numbers. No formation energy or thermal conductivity was compared.", "properties": {"density": {"bar": "met", "least_change_taken_as_resolved": "12%"}, "Young's modulus": {"bar": "missed, with an error in a change of 21% (23% among films), against a bar of 11% and 64% for predicting no change", "least_change_taken_as_resolved": "26%"}, "refractive index": {"bar": "missed, with an error in a change of 4.1% among films, against a bar of 3.5% and 19% for predicting no change", "least_change_taken_as_resolved": "7%"}, "dielectric constant κ": {"bar": "missed, with an error in a change of 37% (45% among films), against a bar of 15% and 90% for predicting no change", "least_change_taken_as_resolved": "57%"}, "Tauc gap": {"bar": "missed, with an error in a change of 23%, against a bar of 9% and 39% for predicting no change", "least_change_taken_as_resolved": "26%"}, "mean bond length": {"bar": "missed, with an error in a change of 2.7% among films, against a bar of 2% and 22% for predicting no change", "least_change_taken_as_resolved": "4%"}, "mean coordination number": {"bar": "missed, with an error in a change of 13% (15% among films), against a bar of 10% and 69% for predicting no change", "least_change_taken_as_resolved": "17%"}}}, "atoms_in_the_cell": {"Al": 26, "Hf": 8, "Mg": 5, "N": 4, "O": 58, "Si": 2}, "density_g_per_cm3": 4.622, "youngs_modulus_gpa": 160.392, "mean_coordination": 4.927, "mean_bond_length_angstrom": 1.914, "formation_energy_ev_per_atom": -3.153, "bulk_modulus_gpa": 118.032, "shear_modulus_gpa": 62.972, "failures": [], "structure_from_the_learned_potential": {"cubic_cell_side_angstrom": 10.581, "positions_angstrom": {"Al": [[6.476, 7.051, 1.145], [9.909, 2.591, 7.496], [7.721, 9.449, 2.931], [1.297, 7.912, 8.239], [2.767, 9.915, 9.083], [3.807, 4.55, 5.733], [5.557, 9.836, 8.39], [5.791, 2.796, 0.616], [2.072, 9.981, 5.914], [4.717, 9.592, 3.783], [0.683, 8.182, 1.625], [9.253, 6.128, 1.038], [8.55, 1.698, 1.813], [9.285, 6.699, 7.114], [1.663, 5.152, 7.952], [4.76, 3.634, 8.644], [7.268, 0.578, 6.285], [3.752, 7.946, 1.563], [10.248, 3.2, 10.336], [1.863, 2.008, 8.726], [1.074, 3.859, 5.651], [6.223, 1.685, 3.573], [5.043, 6.558, 4.048], [2.745, 4.227, 0.031], [0.388, 0.159, 10.566], [8.619, 2.903, 4.525]], "Hf": [[7.519, 4.673, 9.56], [3.405, 2.918, 3.202], [7.615, 1.239, 9.179], [0.308, 0.632, 3.157], [4.165, 1.524, 6.447], [6.719, 5.06, 6.47], [10.028, 9.99, 7.789], [2.159, 5.905, 3.061]], "Mg": [[4.388, 6.807, 9.051], [7.301, 4.711, 2.788], [8.428, 8.464, 10.039], [5.724, 10.045, 0.67], [0.541, 3.576, 2.358]], "N": [[8.966, 2.982, 9.097], [5.848, 0.788, 7.389], [2.415, 4.407, 1.779], [7.774, 6.449, 10.568]], "O": [[2.153, 7.348, 1.251], [6.143, 6.266, 2.721], [0.884, 9.319, 9.277], [4.281, 9.526, 2.055], [6.96, 9.84, 9.456], [0.485, 1.251, 7.881], [5.527, 8.362, 7.431], [6.873, 4.152, 0.856], [0.434, 6.404, 8.082], [6.283, 2.798, 9.261], [9.857, 6.53, 5.445], [2.965, 8.108, 8.642], [9.371, 10.513, 9.709], [7.471, 1.644, 4.99], [7.505, 2.72, 2.855], [0.955, 4.61, 4.037], [8.705, 8.314, 3.772], [10.155, 1.745, 0.822], [8.666, 0.955, 7.32], [5.046, 3.621, 6.731], [8.375, 5.254, 7.707], [0.855, 3.669, 7.494], [2.854, 0.123, 7.38], [8.98, 5.896, 2.824], [4.817, 2.029, 4.557], [3.849, 4.854, 3.941], [3.592, 10.212, 5.001], [1.373, 3.286, 9.922], [4.301, 3.467, 10.421], [5.011, 2.223, 2.133], [7.06, 8.731, 1.451], [3.658, 7.329, 3.277], [2.956, 5.286, 9.153], [2.335, 5.302, 6.327], [4.879, 7.271, 0.392], [1.813, 1.86, 2.757], [9.817, 2.399, 3.244], [5.759, 5.231, 8.576], [1.997, 0.746, 9.991], [3.413, 2.535, 8.119], [4.412, 10.063, 9.701], [7.108, 1.344, 0.648], [0.751, 9.929, 1.573], [7.402, 6.956, 6.216], [7.558, 4.349, 4.838], [6.271, 10.473, 3.421], [0.794, 0.062, 4.911], [2.68, 2.955, 5.354], [9.973, 7.672, 0.64], [8.876, 0.141, 2.582], [7.502, 9.499, 5.968], [9.909, 3.054, 5.764], [5.603, 8.237, 4.677], [9.126, 8.225, 8.059], [10.018, 4.541, 0.843], [5.053, 5.931, 5.716], [0.507, 7.336, 3.218], [0.951, 8.881, 6.772]], "Si": [[6.481, 8.271, 6.104], [9.588, 6.992, 3.934]]}}, "structure_relaxed_by_dft": {"cubic_cell_side_angstrom": 10.574, "positions_angstrom": {"Al": [[6.472, 7.044, 1.142], [9.9, 2.577, 7.483], [7.717, 9.444, 2.933], [1.286, 7.904, 8.243], [2.759, 9.914, 9.077], [3.803, 4.547, 5.731], [5.548, 9.83, 8.381], [5.788, 2.793, 0.617], [2.071, 9.972, 5.907], [4.718, 9.581, 3.778], [0.683, 8.179, 1.626], [9.245, 6.127, 1.039], [8.546, 1.697, 1.807], [9.267, 6.687, 7.108], [1.665, 5.142, 7.944], [4.75, 3.63, 8.642], [7.268, 0.579, 6.278], [3.746, 7.944, 1.553], [10.239, 3.196, 10.333], [1.854, 2.018, 8.718], [1.068, 3.855, 5.644], [6.221, 1.686, 3.577], [5.036, 6.549, 4.045], [2.749, 4.227, 0.03], [0.384, 0.153, 10.556], [8.613, 2.912, 4.514]], "Hf": [[7.511, 4.671, 9.557], [3.405, 2.924, 3.203], [7.603, 1.234, 9.17], [0.309, 0.64, 3.151], [4.16, 1.522, 6.442], [6.706, 5.049, 6.474], [10.017, 9.984, 7.768], [2.161, 5.908, 3.06]], "Mg": [[4.394, 6.811, 9.026], [7.296, 4.703, 2.781], [8.432, 8.463, 10.022], [5.715, 10.02, 0.655], [0.545, 3.58, 2.362]], "N": [[8.958, 2.968, 9.088], [5.851, 0.791, 7.387], [2.418, 4.412, 1.779], [7.767, 6.448, 10.556]], "O": [[2.15, 7.337, 1.253], [6.131, 6.255, 2.712], [0.879, 9.318, 9.272], [4.285, 9.52, 2.048], [6.951, 9.824, 9.452], [0.486, 1.24, 7.873], [5.521, 8.35, 7.429], [6.87, 4.149, 0.858], [0.431, 6.39, 8.081], [6.283, 2.804, 9.252], [9.856, 6.517, 5.447], [2.957, 8.101, 8.642], [9.363, 10.501, 9.697], [7.47, 1.652, 4.989], [7.506, 2.717, 2.855], [0.961, 4.606, 4.035], [8.68, 8.304, 3.794], [10.146, 1.739, 0.819], [8.665, 0.964, 7.311], [5.036, 3.618, 6.73], [8.367, 5.236, 7.699], [0.866, 3.65, 7.487], [2.862, 0.114, 7.372], [8.975, 5.893, 2.825], [4.821, 2.041, 4.563], [3.851, 4.858, 3.939], [3.591, 10.204, 4.992], [1.371, 3.294, 9.92], [4.298, 3.453, 10.415], [5.019, 2.238, 2.144], [7.051, 8.724, 1.458], [3.656, 7.339, 3.28], [2.975, 5.268, 9.13], [2.33, 5.3, 6.319], [4.88, 7.279, 0.381], [1.808, 1.874, 2.755], [9.816, 2.403, 3.243], [5.755, 5.228, 8.565], [1.988, 0.754, 9.978], [3.412, 2.524, 8.116], [4.404, 10.061, 9.692], [7.105, 1.35, 0.647], [0.754, 9.925, 1.575], [7.4, 6.942, 6.224], [7.548, 4.352, 4.832], [6.273, 10.465, 3.431], [0.792, 0.075, 4.914], [2.68, 2.955, 5.347], [9.961, 7.672, 0.648], [8.874, 0.139, 2.578], [7.509, 9.492, 5.985], [9.9, 3.06, 5.757], [5.608, 8.229, 4.675], [9.126, 8.209, 8.053], [9.996, 4.536, 0.842], [5.048, 5.929, 5.713], [0.503, 7.342, 3.223], [0.958, 8.873, 6.77]], "Si": [[6.483, 8.262, 6.103], [9.58, 6.988, 3.938]]}}, "run_times": ["melt and quench on the learned potential PET-MAD-S 1.6 (with VASP's single points, to correct its pressure), 6 runs (98 to 103 atoms): 5,659 to 6,698 s each on 4 vCPUs (AMD EPYC, Intel Xeon).", "r²SCAN+rVV10 relaxation in VASP, 6 runs (98 to 103 atoms): 220 to 549 s each on 16 vCPUs (AMD EPYC).", "r²SCAN response to a field in VASP, 4 runs (98 to 101 atoms): 877 to 1,138 s each on 16 vCPUs (AMD EPYC, Intel Xeon).", "r²SCAN+rVV10 force constants in VASP, 4 runs (98 to 101 atoms): 422 to 2,281 s each on 16 vCPUs (AMD EPYC).", "r²SCAN+rVV10 elastic constants in VASP, 6 runs (98 to 103 atoms): 563 to 866 s each on 16 vCPUs (AMD EPYC, Intel Xeon).", "HSE06 levels in VASP, 4 runs (98 to 101 atoms): 125 to 178 s each on 16 vCPUs (AMD EPYC).", "r²SCAN optical spectrum in VASP, 4 runs (98 to 101 atoms): 380 to 1,141 s each on 16 vCPUs (AMD EPYC)."]}